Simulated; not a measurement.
{"formula": "C26H24N2O10S2Zn", "space_group": "P-1", "property": "electric field gradients and quadrupole couplings", "method": {"name": "r²SCAN+rVV10", "program": "dft", "known_error": "In our tests on 74 crystals, 83 quadrupole couplings of various elements lay typically 10% from the measured ones, and within 25% four times in five, though small ones can be far off."}, "notes": ["The gradients are for atoms at rest. Vzz is the tensor's principal value of largest size. A coupling is the size of eQVzz/h, for the isotope's tabulated quadrupole moment Q (Stone, IAEA, INDC(NDS)-0833, 2021). A site's number counts its element's sites in the structure's order.", "Our tests had no ²H, and no ¹⁴N in a molecule. Where water or a CH₃, NH₃ or NH₄ group turns, a measured coupling is an average, and can be far smaller.", "The remaining notes are on the crystal's structure and ground state.", "In a crystal of molecules, the gap in r²SCAN+rVV10 was typically 35 to 45% narrower than by G₀W₀ in our tests."], "caution": "Some of these results are doubtful; see the notes after them.", "structure": {"cell": {"a": 8.229, "b": 8.876, "c": 8.975, "alpha": 77.23, "beta": 86.33, "gamma": 75.01}, "sites": [["N", "2i", 0.0429, 0.0508, 0.7556], ["H", "2i", 0.1297, 0.2432, 0.3422], ["H", "2i", 0.1565, 0.4655, 0.1105], ["H", "2i", 0.177, 0.49, 0.9062], ["H", "2i", 0.2404, 0.7685, 0.8664], ["H", "2i", 0.2892, 0.5519, 0.398], ["H", "2i", 0.2879, 0.2699, 0.7679], ["H", "2i", 0.361, 0.4397, 0.0246], ["H", "2i", 0.3606, 1.0007, 0.3256], ["H", "2i", 0.377, 0.064, 0.8596], ["H", "2i", 0.4669, 0.6177, 0.7207], ["H", "2i", 0.4834, 0.2133, 0.8707], ["H", "2i", 0.4718, 0.2678, 0.5463], ["Zn", "1a", 0, 0, 0], ["C", "2i", 0.0286, 0.7345, 0.4645], ["C", "2i", 0.0585, 0.8117, 0.3115], ["C", "2i", 0.1051, 0.1861, 0.4582], ["C", "2i", 0.1193, 0.5736, 0.558], ["C", "2i", 0.1712, 0.9703, 0.6783], ["C", "2i", 0.2056, 0.0359, 0.5238], ["C", "2i", 0.2093, 0.7581, 0.2095], ["C", "2i", 0.2339, 0.4263, 0.0162], ["C", "2i", 0.2686, 0.8184, 0.7494], ["C", "2i", 0.3363, 0.9486, 0.4435], ["C", "2i", 0.3611, 0.1888, 0.8641], ["C", "2i", 0.3945, 0.7361, 0.6679], ["C", "2i", 0.4289, 0.801, 0.5144], ["O", "2i", 0.058, 0.5207, 0.6799], ["O", "2i", 0.0681, 0.2126, 0.0098], ["O", "2i", 0.2219, 0.851, 0.0835], ["O", "2i", 0.2599, 0.4932, 0.5081], ["O", "2i", 0.3193, 0.631, 0.2547], ["S", "2i", 0.247, 0.2188, 0.0359]], "relaxed_in": "r²SCAN+rVV10", "starting_structure": "a measured one from the Crystallography Open Database"}, "values": {"sites": {"N": {"Vzz_1e21_V_per_m2": -7.39, "asymmetry": 0.09, "Vzz_axis": "at 61° to its shortest bond (to C)", "isotope": "14N", "quadrupole_coupling_size_MHz": 3.65, "highest_NQR_line_MHz": 2.83}, "H1": {"Vzz_1e21_V_per_m2": 2.84, "asymmetry": 0.02, "isotope": "2H", "quadrupole_coupling_size_MHz": 0.196, "highest_NQR_line_MHz": 0.148}, "H2": {"Vzz_1e21_V_per_m2": 2.7, "asymmetry": 0.04, "isotope": "2H", "quadrupole_coupling_size_MHz": 0.187, "highest_NQR_line_MHz": 0.142}, "H3": {"Vzz_1e21_V_per_m2": 2.66, "asymmetry": 0.02, "isotope": "2H", "quadrupole_coupling_size_MHz": 0.183, "highest_NQR_line_MHz": 0.139}, "H4": {"Vzz_1e21_V_per_m2": 2.81, "asymmetry": 0.08, "isotope": "2H", "quadrupole_coupling_size_MHz": 0.194, "highest_NQR_line_MHz": 0.15}, "H5": {"Vzz_1e21_V_per_m2": 1.32, "asymmetry": 0.36, "isotope": "2H", "quadrupole_coupling_size_MHz": 0.091, "highest_NQR_line_MHz": 0.076}, "H6": {"Vzz_1e21_V_per_m2": 2.65, "asymmetry": 0.03, "isotope": "2H", "quadrupole_coupling_size_MHz": 0.183, "highest_NQR_line_MHz": 0.139}, "H7": {"Vzz_1e21_V_per_m2": 2.82, "asymmetry": 0.04, "isotope": "2H", "quadrupole_coupling_size_MHz": 0.195, "highest_NQR_line_MHz": 0.148}, "H8": {"Vzz_1e21_V_per_m2": 2.81, "asymmetry": 0.07, "isotope": "2H", "quadrupole_coupling_size_MHz": 0.194, "highest_NQR_line_MHz": 0.149}, "H9": {"Vzz_1e21_V_per_m2": 2.78, "asymmetry": 0.03, "isotope": "2H", "quadrupole_coupling_size_MHz": 0.192, "highest_NQR_line_MHz": 0.146}, "H10": {"Vzz_1e21_V_per_m2": 2.79, "asymmetry": 0.06, "isotope": "2H", "quadrupole_coupling_size_MHz": 0.193, "highest_NQR_line_MHz": 0.147}, "H11": {"Vzz_1e21_V_per_m2": 2.68, "asymmetry": 0.05, "isotope": "2H", "quadrupole_coupling_size_MHz": 0.185, "highest_NQR_line_MHz": 0.141}, "H12": {"Vzz_1e21_V_per_m2": 2.8, "asymmetry": 0.06, "isotope": "2H", "quadrupole_coupling_size_MHz": 0.194, "highest_NQR_line_MHz": 0.148}, "Zn": {"Vzz_1e21_V_per_m2": -4.91, "asymmetry": 0.25, "isotope": "67Zn", "quadrupole_coupling_size_MHz": 14.5, "highest_NQR_line_MHz": 4.3}, "C1": {"Vzz_1e21_V_per_m2": 1.96, "asymmetry": 0.71}, "C2": {"Vzz_1e21_V_per_m2": 2.49, "asymmetry": 0.4}, "C3": {"Vzz_1e21_V_per_m2": 4.33, "asymmetry": 0.03}, "C4": {"Vzz_1e21_V_per_m2": 3.34, "asymmetry": 0.58}, "C5": {"Vzz_1e21_V_per_m2": -2.61, "asymmetry": 0.91}, "C6": {"Vzz_1e21_V_per_m2": 2.91, "asymmetry": 0.11}, "C7": {"Vzz_1e21_V_per_m2": 3.5, "asymmetry": 0.15}, "C8": {"Vzz_1e21_V_per_m2": 2.43, "asymmetry": 0.33}, "C9": {"Vzz_1e21_V_per_m2": 3.11, "asymmetry": 0.33}, "C10": {"Vzz_1e21_V_per_m2": 2.97, "asymmetry": 0.33}, "C11": {"Vzz_1e21_V_per_m2": 2.27, "asymmetry": 0.16}, "C12": {"Vzz_1e21_V_per_m2": 3.57, "asymmetry": 0.1}, "C13": {"Vzz_1e21_V_per_m2": 3.48, "asymmetry": 0.17}, "O1": {"Vzz_1e21_V_per_m2": -14.8, "asymmetry": 0.13, "isotope": "17O", "quadrupole_coupling_size_MHz": 9.17, "highest_NQR_line_MHz": 2.74}, "O2": {"Vzz_1e21_V_per_m2": 16.9, "asymmetry": 0.33, "isotope": "17O", "quadrupole_coupling_size_MHz": 10.5, "highest_NQR_line_MHz": 3.08}, "O3": {"Vzz_1e21_V_per_m2": -11.6, "asymmetry": 0.72, "isotope": "17O", "quadrupole_coupling_size_MHz": 7.15, "highest_NQR_line_MHz": 1.98}, "O4": {"Vzz_1e21_V_per_m2": 11.4, "asymmetry": 0.12, "isotope": "17O", "quadrupole_coupling_size_MHz": 7.07, "highest_NQR_line_MHz": 2.11}, "O5": {"Vzz_1e21_V_per_m2": -11.4, "asymmetry": 0.68, "isotope": "17O", "quadrupole_coupling_size_MHz": 7.06, "highest_NQR_line_MHz": 1.97}, "S": {"Vzz_1e21_V_per_m2": -20.0, "asymmetry": 0.4, "isotope": "33S", "quadrupole_coupling_size_MHz": 33.5, "highest_NQR_line_MHz": 17.2}}}, "ground_state": {"method": "r²SCAN+rVV10", "program": "dft", "energy_above_hull_meV_per_atom": 211, "magnetic_order": "none"}, "notes_on_the_results": {"notes": ["By Löwdin's projections, N's p orbital along the axis of Vzz holds 1.59 electrons, and the two across it 1.19 each on average. These counts move charge from anions to cations, so they compare only between sites with like neighbours, and to about 0.03 electron. In our tests such counts followed large changes of a gradient, but not always those of about 10%.", "Where the asymmetry is near 1, Vzz's sign and axis say little.", "The remaining notes are on the crystal's structure and ground state.", "Its volume ends 6% smaller than in the measured structure from which it began. The calculation leaves out thermal and zero-point expansion."]}, "run_times": {"this_property": ["r²SCAN+rVV10 single point with electric field gradients (65 atoms, 75 k-points): 32 s on 16 vCPUs (AMD EPYC).", "r²SCAN+rVV10 single point (65 atoms, 75 k-points): 30 s on 16 vCPUs (AMD EPYC).", "Together these used 17 vCPU-minutes."]}}